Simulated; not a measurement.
{"formula": "MgCoRh2C", "space_group": "P4/mmm", "property": "magnetocrystalline anisotropy and orbital moments", "method": {"name": "r²SCAN with spin–orbit coupling, in the projected form, by second variation, summed by tetrahedra", "program": "dft", "known_error": "On 20 ferromagnetic metals in our tests, given their measured structures and orders, it had the measured easy direction for 16 and the anisotropy constant within a factor of two for 10, but another order can reverse its sign. r²SCAN has no unique form for spins that can tilt. On 60 random magnets with small cells, in the DFT code but with smearing, older PAW data and coarser k-meshes, the spin–orbit part in its multicollinear form, which we trust less, differed from the projected form's by a median of 21%, and had the other sign for 6. In the projected form, second variation came within 10% of self-consistent runs for 56 of the 58 of those that had both."}, "notes": ["The anisotropy is for 0 K, and includes the dipolar energy. We haven't tested the orbital moments against measurements.", "The remaining notes are on the crystal's structure and ground state.", "r²SCAN puts the magnetic metals Cr, Fe and Co too low in energy beside many of their compounds, so one that has been made can seem unstable, most of all where that element is among its competing phases.", "r²SCAN can give a metal moments that are too large, or that the real one lacks, and can choose the wrong order."], "structure": {"cell": {"a": 4.043, "c": 3.796}, "sites": [["Mg", "1a", 0, 0, 0], ["Co", "1c", 0.5, 0.5, 0], ["Rh", "2e", 0, 0.5, 0.5], ["C", "1d", 0.5, 0.5, 0.5]], "relaxed_in": "r²SCAN", "starting_structure": "a calculated one from the Alexandria database"}, "values": {"anisotropy_constant_MJ_per_m3": 0.42, "anisotropy_energy_meV_per_magnetic_atom": 0.16, "easy_axis": "c", "hard_axis": "a", "direction_is_clear_of_the_k_point_error": true, "orbital_moments_μB": {"spins along c": {"Co": 0.086, "Rh": 0.003, "C": 0.002}, "spins along b": {"Co": 0.023, "Rh": -0.004, "C": -0.003}}}, "ground_state": {"method": "r²SCAN", "program": "dft", "energy_above_hull_meV_per_atom": 38, "magnetic_order": "antiferromagnetic"}, "notes_on_the_results": {"notes": ["In the calculated order, spins are parallel out to 3.80 Å, and opposed in half of the Co–Co pairs at 4.04 Å and in half at 5.55 Å. The real crystal's pattern can be another.", "Spin–orbit coupling is added to the collinear state by second variation. In r²SCAN the spin moments within atomic spheres are Co ±1.36; Rh ±0.14 and 0.00; C ±0.04 μB.", "The easiest direction is c. Spins along b cost 0.161 meV per magnetic atom more, and along a, the hardest, 0.272. The barrier between the first two is K = 0.42 MJ/m³, to within about 0.02 from the k-points and how they are summed. The order has less symmetry than the crystal, and this is for the domain whose spins are reversed by the shortest step along b and kept by that along a.", "In meV per magnetic atom, the energy along b less that along c is made of +0.150 from spin–orbit coupling in second variation with smearing, −0.002 from removing the smearing and +0.013 from the dipolar fields between the atoms (without a sample's shape). Half the change in each element's spin–orbit energy is Mg −0.002, Co +0.194, Rh −0.046, C +0.000. That splits what two elements cause together equally between them, and would add up to the first part if second order were exact.", "Orbital moments are means over a site's atoms, projected on orthogonalised (Löwdin) atomic orbitals, in second variation, and positive where parallel to the atom's spin.", "The dipolar part is summed over the spin density of the run without spin–orbit coupling. It leaves out each atom's field on itself, taking an atom to be all the points that lie nearest to it. With touching spheres as the atoms, it would be +0.009 meV per magnetic atom, in place of +0.013.", "In its projected form, r²SCAN sees the spin density only along the direction that is being tested, so a tilt of the spins away from that direction has no exchange field.", "The finest k-mesh has 3,600 points. The directions' energies are summed on it by tetrahedra, which have no smearing but converge more slowly with the k-mesh. The density, the spin and orbital moments and the elements' shares have a Gaussian smearing of 0.1 eV. The PAW data and the cutoff, of 561 eV, are the defaults of the DFT code."]}, "run_times": {"this_property": ["r²SCAN single point (10 atoms, 450 k-points, spin-polarised): 82 s on 4 vCPUs (Intel Xeon).", "NumPy and SciPy, dipolar sum over the spin density: 10 s on 4 vCPUs (Intel Xeon).", "r²SCAN single point with force-theorem magnetic anisotropy, continued from the converged state (10 atoms, 450 k-points, 3,600-point k-mesh for the non-self-consistent bands, spin-polarised): 13 min on 4 vCPUs (Intel Xeon).", "Together these used 58 vCPU-minutes."]}}